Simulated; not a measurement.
{"formula": "MoFe2Ni", "space_group": "I-4m2", "property": "electric field gradients and quadrupole couplings", "method": {"name": "r²SCAN", "program": "our DFT code", "known_error": "In our tests on 74 crystals, none a known magnet or with a U, 83 quadrupole couplings lay typically 10% from the measured ones, but small ones can be far off, and in four salts with nearly degenerate d orbitals Fe's Mössbauer splittings were mostly 1.6 to 3 times too large."}, "notes": ["The gradients are for atoms at rest. Vzz is the tensor's principal value of largest size. A coupling is the size of eQVzz/h, for the isotope's tabulated quadrupole moment Q (Stone, IAEA, INDC(NDS)-0833, 2021). A site's number counts its element's sites in the structure's order.", "The gradient at Ni is less sure than the known error says. In our repeats of gradients over 0.3 × 10²¹ V/m² that passed our other checks, our DFT code's and VASP's sizes differed by over a quarter at 17 of 48 sites of Ni and 12 of 44 of Ir, against 4% of all others.", "The gradients are those of the magnetic state, whose order, uneven filling of the orbitals or slight distortion can give a site a gradient or an asymmetry that the structure's symmetry forbids. Where it makes a site's atoms differ, the largest is given. An NQR line leaves out the hyperfine field of that order, which would split it.", "The remaining notes are on the crystal's structure and ground state.", "r²SCAN puts the magnetic metals Cr, Fe and Co too low in energy beside many of their compounds, so one that has been made can seem unstable, most of all where that element is among its competing phases.", "r²SCAN can give a metal moments that are too large, or that the real one lacks, and can choose the wrong order."], "caution": "Some of these results are doubtful; see the notes after them.", "structure": {"cell": {"a": 3.611, "c": 7.47}, "sites": [["Mo", "2a", 0, 0, 0], ["Fe", "2b", 0, 0, 0.5], ["Fe", "2c", 0, 0.5, 0.25], ["Ni", "2d", 0, 0.5, 0.75]], "relaxed_in": "r²SCAN", "starting_structure": "a calculated one from the Alexandria database"}, "values": {"sites": {"Mo": {"Vzz_1e21_V_per_m2": 2.0, "asymmetry": 0.0, "Vzz_axis": "along c", "isotope": "95Mo", "quadrupole_coupling_size_MHz": 1.07, "highest_NQR_line_MHz": 0.32}, "Fe1": {"Vzz_1e21_V_per_m2": 1.76, "asymmetry": 0.0}, "Fe2": {"Vzz_1e21_V_per_m2": -7.12, "asymmetry": 0.0}, "Ni": {"Vzz_1e21_V_per_m2": -1.85, "asymmetry": 0.0, "isotope": "61Ni", "quadrupole_coupling_size_MHz": 7.26, "highest_NQR_line_MHz": 3.63}}}, "ground_state": {"method": "r²SCAN", "program": "our DFT code", "energy_above_hull_meV_per_atom": 204, "magnetic_order": "ferrimagnetic"}, "notes_on_the_results": {"notes": ["By Löwdin's projections, Mo's d orbitals hold 5.47 electrons, and dxy + dx²−y² − (dxz + dyz)/2 − dz² is +0.12, with z along the axis of Vzz. These counts move charge from anions to cations, so they compare only between sites with like neighbours, and to about 0.03 electron. A positive imbalance makes Vzz more positive, but uneven p orbitals, which aren't counted, often outweigh it.", "At Fe1, Fe2 and Ni, a coarser mesh of k-points may change the gradient by up to a quarter, or by 0.04 × 10²¹ V/m² where it is small."]}, "run_times": {"this_property": ["Our DFT code, r²SCAN single point with electric field gradients, 2 runs (4 atoms, spin-polarised): 2.0 min (8,192 k-points) and 4.2 min (21,296 k-points) on 16 vCPUs (Intel Xeon).", "Our DFT code, r²SCAN single point (4 atoms, 4,500 k-points, spin-polarised): 4.5 min on 4 vCPUs (Intel Xeon).", "Together these used 1.9 vCPU-hours."]}}